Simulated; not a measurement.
{"formula": "Ti2VC3", "space_group": "Immm", "property": "orbital make-up of the electronic states", "method": {"name": "r²SCAN, with Löwdin's projections of the states", "program": "our DFT code", "known_error": "In our tests on 61 crystals, our DFT code and VASP agreed within 0.05 eV on a centre and 1 point on a share nine times in ten, but another choice of orbitals often changes a share by 10 to 60% of itself, and typically moves a centre by 0.1 eV, or by 0.3 for an early metal's d and 0.7 for a metal's p."}, "notes": ["Our DFT code projects the states on free atoms' orbitals, made orthogonal by Löwdin's method, and our own script averages over energy, so counts and shares are approximate.", "A shell's centre is the mean energy of the middle 80% of its filled states, over all its element's atoms, and its marks are the means around their 10% and 90% points. Its count includes its share of the bonds, so a formally empty shell has one too.", "Energies are from the Fermi level, and states are counted down to −17 eV. A shell may have gaps between its marks, so its centre is a mean and needn't be a level. Weight in a distant band can pull a mark far out, and the centre too.", "Densities of states are of both spins, and are converged to about 5%, except beside narrow peaks and in dips. Those at the Fermi level are averaged over about 0.1 eV, so beside a steep edge they take in its tail.", "The rest of the states lies in shells that aren't named, such as most elements' outer s, or in no orbital, as between the atoms. Most metals' empty p shells aren't projected on, so their neighbours' counts and shares take in part of that weight."], "values": {"filled_shells": {"Ti 3d": {"electrons_per_atom": 2.8, "centre_eV": null, "lower_mark_eV": null, "upper_mark_eV": -1.5}, "V 3d": {"electrons_per_atom": 3.7, "centre_eV": -3.5, "lower_mark_eV": null, "upper_mark_eV": -0.9}, "C 2p": {"electrons_per_atom": 3.3, "centre_eV": -3.76, "lower_mark_eV": -5.6, "upper_mark_eV": -1.8}}, "states_at_the_fermi_level_per_eV_per_atom": 0.34, "mean_states_per_eV_per_atom_in_ranges_from_the_fermi_level": {"−1.5 to 0 eV": 0.2, "−0.3 to 0 eV": 0.3, "0 to 0.3 eV": 0.33, "0 to 1.5 eV": 0.58}, "shares_at_the_fermi_level_percent": {"V 3d": 45, "Ti 3d": 30, "C 2p": 23, "the rest": 2}, "states_at_the_fermi_level_per_eV_per_atom_of_its_element": {"Ti 3d": 0.3, "V 3d": 0.9, "C 2p": 0.15}}, "structure": {"cell": {"a": 3.013, "b": 4.258, "c": 9.053}, "sites": [["Ti", "4i", 0, 0, 0.3328], ["V", "2a", 0, 0, 0], ["C", "2d", 0.5, 0, 0.5], ["C", "4j", 0.5, 0, 0.1627]], "relaxed_in": "r²SCAN", "starting_structure": "a calculated one from the Alexandria database"}, "ground_state": {"method": "r²SCAN", "program": "our DFT code", "energy_above_hull_meV_per_atom": 22, "magnetic_order": "none"}, "notes_on_the_results": {"notes": ["Part of Ti 3d lies far down, among the s bands, which pull its lower mark down to −9.1 eV, and can pull its centre too, which comes out at −3.74 eV, so neither is given as a value.", "Part of V 3d lies far down, among the s bands, which pull its lower mark down to −7.7 eV, so that isn't given as a value.", "Within 1.5 eV of the Fermi level the density of states, per eV and atom and averaged over about 0.1 eV, is highest (1.05) at +1.30 eV. Within 1.5 eV of the Fermi level it is lowest (0.13) at −0.85 eV."]}, "run_times": {"this_property": ["Our DFT code, r²SCAN single point with density of states (6 atoms, 12×12×12 k-mesh, 23×23×23 k-mesh for the density of states): 20 s on 16 vCPUs (AMD EPYC)."]}}